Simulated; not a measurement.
{"subject": "InGaZnO₄ with Al on 25% of the Zn sites (3.1×10²¹ cm⁻³)", "series": ["Dopants on 25% of the Zn sites of InGaZnO₄ (3.1×10²¹ cm⁻³)", "Al on Zn in InGaZnO₄"], "host": {"name": "InGaZnO₄", "space_group": "R3m", "conventional_vectors_ang": {"a": [-1.655, 2.867, 0.0], "b": [3.311, 0.0, 0.0], "c": [0.0, 0.0, -25.765]}, "about": "Its lattice was relaxed beforehand in our DFT code, with r²SCAN. It's a crystal with its Ga and Zn in separate layers. Real IGZO has those mixed, and in transistors is mostly amorphous.", "conduction_edge_at": "Γ", "valence_edge_at": "0.33 of the way from Γ to Z"}, "cell": {"about": "One neutral dopant in a periodic cell with the undoped lattice, so the dopants form an ordered array, all of them substitutional, with no pairs, clusters or compensating defects. It doesn't show whether so much can be dissolved, or how much of it would be active in a real sample. In particular, one neutral dopant can't form a negative DX centre by taking another's electron.", "formula": "Zn3In4Ga4O16Al", "nearest_dopants_apart_ang": 6.6, "vectors_ang": [[-3.311, 5.734, 0.0], [6.621, 0.0, 0.0], [0.0, -3.823, -8.588]]}, "structure": {"method": "r²SCAN in VASP 6.6.1 (our patched build), on a k-mesh of 4×4×4, shifted off Γ, with our own optimiser. PBEsol first relaxed 6 starts with no symmetry in a cell of 63 atoms: the dopant on its site, with its neighbours moved out or in, with a bond broken in either of two ways, and shaken. r²SCAN then relaxed the lowest few there, each with the symmetry that it nearly had, and the best once more with no symmetry and a bond stretched. The lowest, and up to three others that might be lower at this concentration, were then relaxed in this cell. A form with less symmetry is taken only if it's lower by about 0.03 eV. In r²SCAN, a dopant whose valence differs from the replaced atom's began with a moment, and unless one is given lost it, or was lower without it. A hybrid's own relaxation, which wasn't run, might trap a carrier that this leaves free.", "site": "Zn site, beside 4 O", "point_group": "3m", "keeps_the_site's_symmetry": true, "dopant's_move_ang": 0.0, "bonds_ang": ["O 1.808", "O 1.810", "O 1.810", "O 1.810"], "the_replaced_atom's_bonds_ang": ["O 1.969", "O 1.993", "O 1.993", "O 1.993"], "atoms_near_the_dopant_ang": ["Al 0.000 0.000 0.000", "O 0.000 0.000 -1.808", "O 1.511 -0.872 0.483", "O -1.511 -0.872 0.483", "O 0.000 1.744 0.483", "O 0.000 0.000 2.507", "Ga 1.653 -0.954 2.565", "Ga -1.653 -0.954 2.565", "Ga 0.000 1.909 2.565"]}, "lattice_strain": {"method": "r²SCAN in VASP 6.6.1 (our patched build): the doped cell's stress, less the undoped cell's and corrected for the plane waves' cutoff and the forces left on its atoms, over the host's stiffness. This is the strain that would free the cell, to first order, averaged over the dopant's orientations. It includes the free carriers' own effect. The bands below are at the undoped lattice, and the gap's further change is the undoped host's under this strain, in r²SCAN.", "known_error": "Against measured lattices, for 17 dopants in Si, Ge, diamond, GaAs, GaSb and two oxides, the median error in the strain over the dopants' density was 0.25 Å³, or 9%, with every sign right, which passed our check. In those oxides, Nb's in SrTiO₃ was 1% too large, and Sn's in In₂O₃ 37% too small. It has no layered host.", "mean_linear_strain_percent": 0.037, "by_axis_percent": {"across c": 0.216, "along c": -0.323}, "linear_strain_over_the_dopants'_density_ang3": 0.12, "gap's_further_change_eV": 0.005}, "bands": {"method": "Each method is a self-consistent run in VASP 6.6.1 (our patched build) on the structure above, with a Gaussian smearing of 0.08 eV and no spin–orbit coupling. Our own script unfolds its orbitals by projecting them on the host's Bloch states. A doped cell's band edge is where most of the weight of the host's edge state has gone, so the dopant's own states may lie in the gap beyond it. Where the dopant splits degenerate states, an edge or valley is the mean of those that fold onto one k-point of the cell. Changes are from the same cell with no dopant, and an edge's own shift is against the mean potential at the cores of the host's atoms beyond the dopant's neighbours. A share on an atom is that of the weight within all the atoms' spheres. Carriers count as free where over half of their orbital (or 35%, if that gives a whole number of them) lies on the host's few states nearest the edge, or nearly all on its nearest dozen, and the edge itself holds some. Two filled orbitals that share one such state evenly count as one. The plane waves reach 430 eV, with the PAW files Al_GW, Ga_d_GW, In_d_GW, O_GW and Zn_GW. The undoped host's Fermi surface for that many carriers comes from fine k-meshes of its primitive cell, in the same method, at 0 K, and gives the rigid bands' values. The unfolded band's shift and slope at 2 pairs of k-points then give the values with the dopant, and those with the same carriers in a uniform background in its place. Those points lie away from the array's Bragg planes, on HSE06's surface for the nearest of 0.5, 1, 2 or 3 carriers in the cell. An ordered array also slows an orbital just by mixing in the host's states that it folds nearby, as a random alloy wouldn't. So the slope is divided by that which the same mixture of up to 14 of the nearest would have in the rigid bands. The Fermi level and the edges keep the array's repulsion between those states, except among nearly level ones, whose mean is taken. The optical mass is ne²/ε₀ωp², with ωp unscreened, so a measured plasma edge lies lower by about √ε∞. It has no enhancement by phonons. None of these functionals has the carriers' dynamical screening, which narrows a real doped crystal's gap, and only the hybrid has part of their exchange. The absorption edge is the lowest vertical transition that the carriers don't block, whether or not it's allowed, with no excitons or band tails. The band that holds no carriers is taken to shift as its edge does. The array folds host states near the conduction edge onto each other, and the dopant's self-consistent potential mixes them. The scattering potential is the root-mean-square matrix element between those that first become nearly level, about 2.69 eV from the edge and 1.12 Å⁻¹ apart, times the cell's volume. Where a second band is nearly level at the same wavevector, the mean includes the element with it too, which may be zero by symmetry. In the Born approximation the rate of scattering between them goes as its square. It isn't a mobility, and says nothing of scattering between other states. It's left out where the dopant mixes them strongly with further levels.", "known_error": "The masses missed our check against measured plasma energies: for 10 pairs of host and dopant, HSE06's median error was 32%, and the meta-GGAs' 19 to 34%. In HSE06, Mo in In₂O₃ got no mass, and counts as a miss. P in Ge was within 1%, Sn in In₂O₃ about 10% too light, C in GaAs 45% too heavy, and Nb in SrTiO₃ 65% too light. Two labs' masses for Al in ZnO themselves differ by a factor of 1.8. The rise of the absorption edge, or of the Fermi level over the valence edge, missed our check: for 10 donors in oxides and GaN, HSE06's was always above the measured one, by a median of 0.24 eV, or 82%, and the meta-GGAs' by 0.23 to 0.29 eV. It had the right order in 39 of the 41 pairs of one lab's samples that differ by over 0.05 eV. The gap's narrowing by carriers missed our check: for Si in β-Ga₂O₃ and Zn in GaAs, HSE06 gave only about 12% of that inferred from measurements, and the meta-GGAs about 5%. In our tests on F in ZnO and Al in Si, a cutoff of 620 eV with finer grids moved the meta-GGAs' change of gap, Fermi level and mass by at most 1%. For Al in 54 atoms of Si, a finer k-mesh moved HSE06's by 3%, 1% and under 1%. The array's shape matters. For 147 dopants in two shapes of cell, scaled to one concentration, r²SCAN's change of gap differed by a median of 0.012 eV (28% of it), and for one in ten by over 0.04 eV, or more than its own size. Between two shapes of cell, for 120 donors and acceptors in r²SCAN, the dopant's effect on the Fermi level differed by a median of 0.006 eV (2% of its depth), and for one in ten by over 0.04 eV (9%). Its effect on the mass differed by under 4% of the mass for nine in ten. ", "HSE06, a screened hybrid": {"k_mesh": "3×3×3, through Γ", "spin": "It was run without spin.", "outcome": "Each dopant gives 1 free electron to the host's conduction band, or 3.1×10²¹ cm⁻³.", "undoped_gap_eV": 2.996, "conduction_edge": {"shift_eV": -0.354, "weight_kept_percent": 99, "on_the_dopant_percent": 1.6}, "valence_edge": {"note": "It isn't well defined, since the dopant spreads its weight over levels that lie well apart.", "split_between": [{"shift_eV": -0.805, "weight_percent": 17}, {"shift_eV": -0.63, "weight_percent": 14}, {"shift_eV": -0.302, "weight_percent": 37}]}, "free_electrons": {"with_the_dopant": {"fermi_level_above_the_conduction_edge_eV": 2.081, "optical_mass_in_electron_masses": 0.613, "unscreened_plasma_energy_eV": 2.63}, "undoped_in_a_uniform_background": {"gap_change_eV": -0.244, "fermi_level_above_the_conduction_edge_eV": 2.116, "absorption_edge's_rise_eV": 1.874, "optical_mass_in_electron_masses": 0.607, "unscreened_plasma_energy_eV": 2.64}, "undoped_with_rigid_bands": {"fermi_level_above_the_conduction_edge_eV": 2.006, "absorption_edge's_rise_eV": 2.008, "optical_mass_in_electron_masses": 0.634, "optical_mass_by_axis": {"across c": 0.532}, "unscreened_plasma_energy_eV": 2.58, "states_at_the_fermi_level_per_eV_cm3": 3.2e+21}}, "band_at_the_fermi_surface": {"slope_over_the_undoped_band's": 1.03, "at_each_pair_of_k_points": [1.04, 1.03], "with_only_the_seven_nearest_put_down_to_the_array": 1.03, "with_the_array's_own_slowing": 1.03, "weight_kept_percent": 97, "on_the_dopant_percent": 0.9, "mostly_in_its_shell": "s", "on_the_replaced_atom_when_undoped_percent": 2.0}, "scattering_potential_for_electrons_eV_ang3": 3.0}, "r²SCAN, a meta-GGA": {"k_mesh": "6×6×6, shifted off Γ", "spin": "It was run without spin.", "outcome": "Each dopant gives 1 free electron to the host's conduction band, or 3.1×10²¹ cm⁻³.", "undoped_gap_eV": 1.748, "conduction_edge": {"shift_eV": -0.097, "weight_kept_percent": 99, "on_the_dopant_percent": 1.5}, "valence_edge": {"note": "It isn't well defined, since the dopant spreads its weight over levels that lie well apart.", "split_between": [{"shift_eV": -0.816, "weight_percent": 14}, {"shift_eV": -0.373, "weight_percent": 48}]}, "free_electrons": {"with_the_dopant": {"fermi_level_above_the_conduction_edge_eV": 1.957, "optical_mass_in_electron_masses": 0.659, "unscreened_plasma_energy_eV": 2.53}, "undoped_in_a_uniform_background": {"gap_change_eV": -0.003, "fermi_level_above_the_conduction_edge_eV": 1.997, "absorption_edge's_rise_eV": 1.996, "optical_mass_in_electron_masses": 0.653, "unscreened_plasma_energy_eV": 2.55}, "undoped_with_rigid_bands": {"fermi_level_above_the_conduction_edge_eV": 1.979, "absorption_edge's_rise_eV": 1.981, "optical_mass_in_electron_masses": 0.655, "optical_mass_by_axis": {"across c": 0.56}, "unscreened_plasma_energy_eV": 2.54, "states_at_the_fermi_level_per_eV_cm3": 3.4e+21}}, "band_at_the_fermi_surface": {"slope_over_the_undoped_band's": 0.99, "at_each_pair_of_k_points": [0.99, 0.99], "with_only_the_seven_nearest_put_down_to_the_array": 0.99, "with_the_array's_own_slowing": 0.99, "weight_kept_percent": 97, "on_the_dopant_percent": 0.9, "mostly_in_its_shell": "s", "on_the_replaced_atom_when_undoped_percent": 1.9}, "scattering_potential_for_electrons_eV_ang3": 4.0}, "TASK, a meta-GGA made for band gaps": {"k_mesh": "6×6×6, shifted off Γ", "spin": "It was run without spin.", "outcome": "Each dopant gives 1 free electron to the host's conduction band, or 3.1×10²¹ cm⁻³.", "undoped_gap_eV": 2.669, "conduction_edge": {"shift_eV": -0.171, "weight_kept_percent": 99, "on_the_dopant_percent": 1.3}, "valence_edge": {"note": "It isn't well defined, since the dopant spreads its weight over levels that lie well apart.", "split_between": [{"shift_eV": -0.945, "weight_percent": 14}, {"shift_eV": -0.425, "weight_percent": 50}]}, "free_electrons": {"with_the_dopant": {"fermi_level_above_the_conduction_edge_eV": 1.887, "optical_mass_in_electron_masses": 0.655, "unscreened_plasma_energy_eV": 2.54}, "undoped_in_a_uniform_background": {"gap_change_eV": -0.074, "fermi_level_above_the_conduction_edge_eV": 1.933, "absorption_edge's_rise_eV": 1.862, "optical_mass_in_electron_masses": 0.646, "unscreened_plasma_energy_eV": 2.56}, "undoped_with_rigid_bands": {"fermi_level_above_the_conduction_edge_eV": 1.899, "absorption_edge's_rise_eV": 1.901, "optical_mass_in_electron_masses": 0.652, "optical_mass_by_axis": {"across c": 0.548}, "unscreened_plasma_energy_eV": 2.55, "states_at_the_fermi_level_per_eV_cm3": 3.3e+21}}, "band_at_the_fermi_surface": {"slope_over_the_undoped_band's": 1.0, "at_each_pair_of_k_points": [1.0, 1.0], "with_only_the_seven_nearest_put_down_to_the_array": 0.99, "with_the_array's_own_slowing": 0.99, "weight_kept_percent": 97, "on_the_dopant_percent": 0.8, "mostly_in_its_shell": "s", "on_the_replaced_atom_when_undoped_percent": 1.9}, "scattering_potential_for_electrons_eV_ang3": 7.0}, "LAK, a meta-GGA made for gaps and bonding": {"k_mesh": "6×6×6, shifted off Γ", "spin": "It was run without spin.", "outcome": "Each dopant gives 1 free electron to the host's conduction band, or 3.1×10²¹ cm⁻³.", "undoped_gap_eV": 1.981, "conduction_edge": {"shift_eV": -0.076, "weight_kept_percent": 99, "on_the_dopant_percent": 1.6}, "valence_edge": {"note": "It isn't well defined, since the dopant spreads its weight over levels that lie well apart.", "split_between": [{"shift_eV": -0.859, "weight_percent": 14}, {"shift_eV": -0.387, "weight_percent": 49}]}, "free_electrons": {"with_the_dopant": {"fermi_level_above_the_conduction_edge_eV": 1.926, "optical_mass_in_electron_masses": 0.647, "unscreened_plasma_energy_eV": 2.56}, "undoped_in_a_uniform_background": {"gap_change_eV": 0.034, "fermi_level_above_the_conduction_edge_eV": 1.961, "absorption_edge's_rise_eV": 1.998, "optical_mass_in_electron_masses": 0.641, "unscreened_plasma_energy_eV": 2.57}, "undoped_with_rigid_bands": {"fermi_level_above_the_conduction_edge_eV": 1.952, "absorption_edge's_rise_eV": 1.954, "optical_mass_in_electron_masses": 0.642, "optical_mass_by_axis": {"across c": 0.554}, "unscreened_plasma_energy_eV": 2.57, "states_at_the_fermi_level_per_eV_cm3": 3.4e+21}}, "band_at_the_fermi_surface": {"slope_over_the_undoped_band's": 0.99, "at_each_pair_of_k_points": [0.99, 0.99], "with_only_the_seven_nearest_put_down_to_the_array": 0.99, "with_the_array's_own_slowing": 0.99, "weight_kept_percent": 97, "on_the_dopant_percent": 1.0, "mostly_in_its_shell": "s", "on_the_replaced_atom_when_undoped_percent": 2.0}, "scattering_potential_for_electrons_eV_ang3": 6.0}}, "run_times": ["PBEsol relaxation of a doped cell in VASP, 6 runs (63 atoms): 276 to 668 s each on 8 vCPUs (AMD EPYC).", "r²SCAN relaxation of a doped cell in VASP, 3 runs (63 atoms): 1,499 to 3,760 s each on 32 vCPUs (AMD EPYC, Intel Xeon).", "r²SCAN relaxation of a doped cell in VASP (28 atoms): 1,376 s on 8 vCPUs (AMD EPYC).", "r²SCAN bands of the doped cell in VASP (28 atoms): 732 s on 16 vCPUs (AMD EPYC).", "r²SCAN stress of the doped cell in VASP (28 atoms): 652 s on 16 vCPUs (AMD EPYC).", "r²SCAN stress of the undoped cell in VASP (28 atoms): 1,023 s on 16 vCPUs (AMD EPYC).", "r²SCAN bands of the undoped cell in VASP (28 atoms): 681 s on 16 vCPUs (AMD EPYC).", "r²SCAN bands of the undoped cell with carriers in a uniform background in VASP (28 atoms): 618 s on 16 vCPUs (AMD EPYC).", "TASK bands of the doped cell in VASP (28 atoms): 535 s on 16 vCPUs (AMD EPYC).", "TASK bands of the undoped cell in VASP (28 atoms): 800 s on 16 vCPUs (Intel Xeon).", "TASK bands of the undoped cell with carriers in a uniform background in VASP (28 atoms): 610 s on 16 vCPUs (AMD EPYC).", "LAK bands of the doped cell in VASP (28 atoms): 429 s on 16 vCPUs (AMD EPYC).", "LAK bands of the undoped cell in VASP (28 atoms): 643 s on 16 vCPUs (AMD EPYC).", "LAK bands of the undoped cell with carriers in a uniform background in VASP (28 atoms): 654 s on 16 vCPUs (AMD EPYC).", "HSE06 bands of the doped cell in VASP (28 atoms): 3,045 s on 32 vCPUs (AMD EPYC).", "HSE06 bands of the undoped cell in VASP (28 atoms): 2,366 s on 32 vCPUs (AMD EPYC).", "HSE06 bands of the undoped cell with carriers in a uniform background in VASP (28 atoms): 2,464 s on 32 vCPUs (AMD EPYC)."]}